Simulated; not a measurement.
{"formula": "NbSe2", "space_group": "R3m", "property": "phonon-limited electrical resistivity", "method": {"name": "An attempt at harmonic phonons and their coupling to the electrons by linear response in r²SCAN, without spin–orbit coupling", "program": "dft", "known_error": "In our tests, several metals that have been made had an imaginary phonon in PBEsol, and of the 48 that didn't, three had one in r²SCAN."}, "notes": ["The run wasn't on the structure given, but on the one to which it relaxes again in r²SCAN without dispersion forces or moments.", "The remaining notes are on the crystal's structure and ground state.", "r²SCAN+rVV10 can give a metal moments that are too large, or that the real one lacks, and can choose the wrong order."], "caution": "The crystal's structure or ground state is in some doubt; see the notes after the results.", "structure": {"cell": {"a": 3.473, "c": 19.38}, "sites": [["Nb", "3a", 0, 0, 0], ["Se", "3a", 0, 0, 0.2474], ["Se", "3a", 0, 0, 0.4196]], "relaxed_in": "r²SCAN+rVV10", "starting_structure": "a measured one from the Crystallography Open Database"}, "values": {"resistivity_300K_microohm_cm": null}, "ground_state": {"method": "r²SCAN+rVV10", "program": "dft", "energy_above_hull_meV_per_atom": 0, "magnetic_order": "ferromagnetic", "kind_of_order_is_decided_in_this_method": false}, "notes_on_the_results": {"notes": ["No value is given. The ground state has moments, which a run in PBEsol didn't keep, and this calculation is of the crystal without them.", "In r²SCAN it has an imaginary harmonic phonon, of 8.1i meV at q = (0.4, 0, 1) in the reciprocal axes of the cell that is given. The crystal may distort, or be held by its atoms' own motion, or the functional may be wrong. In that phonon, Nb has 69% of the atoms' mean square displacement and Se 31%. That displacement is 73% in the plane of a and b and 27% along c. Of the mean square motion between Nb and its nearest neighbours (Se), 5% is along the bonds and the rest across them. The run stops at the first phonon past about 2.5i meV, so any that it hadn't reached may be more strongly imaginary.", "The remaining notes are on the crystal's structure and ground state.", "The magnetic order is undecided, since the lowest states are too close to rank with confidence.", "The gap depends on the order: in r²SCAN+rVV10 and on the same k-points, another state, with opposed spins and no net moment, has a gap of 0.26 eV."]}, "run_times": {"this_property": ["r²SCAN single point (3 atoms, 196 k-points): 5 s on 4 vCPUs (AMD EPYC).", "r²SCAN relaxation (3 atoms, 578 k-points, 6 steps): 11 s on 4 vCPUs (AMD EPYC).", "r²SCAN relaxation (3 atoms, 3,200 k-points, 2 steps): 7 s on 16 vCPUs (AMD EPYC).", "r²SCAN DFPT electron–phonon coupling with its ground state, Boltzmann resistivity and Eliashberg equations, stopped early after an imaginary phonon (3 atoms, 675 k-points, 25-point q-mesh): 9.0 min on 16 vCPUs (AMD EPYC).", "Together these used 2.5 vCPU-hours."]}}